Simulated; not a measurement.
{"material": "amorphous La₂O₃", "defect": "Mo in place of La", "method": "These results are calculated by density functional theory, in the hybrid HSE06 unless a key names another functional. The film is modelled by 6 periodic cells, with no surface, which were chosen from 9 for a low energy and a wide gap. First the learned potential PET-MAD-S 1.6 quenched them from the melt at about 400 K/ps, with springs to keep hot anions from pairing. r²SCAN then aged each by keeping whichever of over 100 local disturbances lowered it, and r²SCAN+rVV10 relaxed it to zero stress. Plain r²SCAN then relaxed its atoms once more. Each site is a random La atom of a cell. The film only relaxes about the defect, and isn't melted or annealed with it, so an impurity that was there during growth may be bonded otherwise. Our plane-wave PAW DFT code relaxed each charge at fixed volume and spin, first in r²SCAN (500 eV) from distorted starts and from the neighbouring charges' structures, and then in HSE06 (450 eV) from the best of those, at Γ. Spin–orbit coupling and zero-point motion are left out. Charged cells have Kumagai and Oba's correction, and vertical levels that of Gake et al., both in our own code, with the film's dielectric constants from perturbation theory in r²SCAN, at Γ in one to three of its cells.", "known_error": "In our tests, mostly on vacancies, H and main-group guests in oxides and nitrides, a site's thermodynamic level in HSE06 moved by 0.05 eV in VASP at the same structures (root mean square), by 0.2 in a cell four times as large, and by 0.2 with 60% more starts, which moved a mean of six sites by 0.1. Most hardly moved, and a few by 1 eV or more. Those starts moved HSE06's vertical levels by 0.4 eV, and formation energies in both HSE06 and r²SCAN by 0.2, apart from two sites in Si₃N₄. Where we compared them, HSE06's gaps of such cells lay from about 1.5 eV under measured ones (SiO₂ and AlN) to about 1 over (Nb₂O₅), so whether a level near an edge is in a real film's gap isn't settled.", "check_against_measurements": "In HSE06, eleven vertical levels in amorphous oxides were 0.9 eV from measured absorption, photoemission and detrapping energies (root mean square), which misses our bar of 0.6, though an absorption also has the attraction that these leave out. The error in a change was 1.2 eV, against 2.1 for predicting none. HSE06's thermodynamic levels in two silicate glasses failed against redox potentials in melts: under 80% of pairs were in order, and changes were worse than predicting none. A melt compensates each charge and these cells don't, and the errors follow the defect's charge, by about 1 eV for each unit.", "definitions": "A level is the Fermi level at which two relaxed charges are equal in energy, whatever barrier lies between them. A vertical level keeps the atoms of its first charge, and has no attraction between electron and hole. Each method's edges are its own highest filled and lowest empty levels of the same cell with nothing added. They can be tail states, and they and the film's own traps can lie on the miscoordinated atoms that a fast quench leaves. U is the level at which a charge gains an electron less that at which it loses one. It is given only at sites where every carrier is on or beside the defect, and the spin on the Mo changes in both steps with no bond between anions made or broken, so its mean needn't be the difference of the mean levels. A carrier counts as spread if under about half of it lies in a sphere of 15 atoms' volume. So small a cell can't hold a shallow, hydrogen-like state. A state with no unpaired electron is spin-restricted. Each method has its own state of each charge, which is the lowest that it found, except that one with a spread carrier has to be 0.7 eV lower to count, and one with a carrier trapped elsewhere 0.5 eV. Charges that weren't tried can be lower, as the film itself can trap further carriers. A bond is any contact within 0.45 Å of the covalent radii's sum that no third atom bridges at over 80°. Formation energies have the Fermi level at the method's own valence edge, and exchange atoms with bcc Mo and double hcp La. They leave out what the glass itself gained, where undoing the defect shows a gain. If the Mo held all the change, its formal valence would be the charge plus 3. An atom's spin or share is that in its Voronoi cell.", "charges_tried": ["+3", "+2", "+1", "0", "−1"], "site": "6 of 6", "place_angstrom": [8.41, 4.09, 10.87], "bonds_of_the_La_that_was_there_in_r2scan": "O at 2.32, O at 2.37, O at 2.41, O at 2.41, O at 2.52, O at 2.54 Å", "the_host_cells_atoms_by_number_of_bonds_in_r2scan": {"La": {"5": 3, "6": 23, "7": 14, "8": 2}, "O": {"3": 3, "4": 44, "5": 16}}, "structure_before_relaxing_made_from_the_r2scan_host": {"lattice_angstrom": [[11.763, 0.133, 0.508], [0.148, 12.619, -0.641], [0.507, -0.644, 12.442]], "positions_angstrom": {"La1": [4.9, 6.65, 0.11], "La2": [3.25, 6.05, 3.95], "La3": [11.26, 0.66, 9.32], "La4": [10.27, 8.8, 2.62], "La5": [2.39, 3.33, 6.77], "La6": [2.24, -0.14, 11.68], "La7": [8.56, 5.63, 2.0], "La8": [11.44, 1.19, 5.77], "La9": [11.15, 10.33, 11.17], "La10": [7.39, 9.09, 0.15], "La11": [10.57, 4.49, 8.13], "La12": [5.77, 4.69, 7.75], "La13": [5.37, 11.52, 13.13], "La14": [9.02, 0.75, 11.76], "La15": [5.88, 3.0, 1.33], "La16": [10.83, 2.67, 1.48], "La17": [8.22, 11.24, 5.18], "La18": [4.63, 0.29, 8.05], "La19": [3.09, 0.0, 4.68], "La20": [10.42, 10.08, 7.62], "La21": [5.29, 2.91, 4.64], "La22": [7.67, 7.21, 9.2], "La23": [2.41, 2.78, 2.23], "La24": [2.46, 9.59, 0.31], "La25": [1.73, 9.49, 4.25], "La26": [8.2, 12.56, 1.99], "La27": [4.46, 2.84, 10.71], "La28": [0.79, 7.15, 7.1], "La29": [11.17, 6.83, 11.3], "La30": [8.42, 7.64, 5.76], "La31": [1.03, 3.37, 10.28], "La32": [7.15, 10.84, 9.11], "La33": [8.69, 2.94, 4.54], "La34": [11.38, 5.59, 4.7], "La35": [5.13, 8.79, 6.54], "La36": [3.19, 6.36, 9.71], "La37": [1.31, 6.09, 0.81], "La38": [11.7, 11.97, 2.15], "La39": [7.97, 1.79, 7.76], "La40": [2.54, 10.24, 7.99], "La41": [5.28, 9.07, 2.79], "O42": [1.47, 4.91, 2.9], "O43": [10.33, 1.34, 3.71], "O44": [7.55, 0.8, 4.77], "O45": [3.27, 7.17, 1.8], "O46": [4.41, 1.22, 3.04], "O47": [1.11, 7.24, 4.57], "O48": [9.79, 9.48, 5.41], "O49": [9.73, 9.42, 0.28], "O50": [0.74, 4.85, 6.16], "O51": [6.69, 0.79, 0.65], "O52": [1.86, 7.25, 11.5], "O53": [3.02, 7.94, 7.86], "O54": [6.02, 2.31, 9.01], "O55": [9.95, 2.95, 6.5], "O56": [3.56, 10.74, 2.41], "O57": [0.97, 1.09, 1.41], "O58": [6.95, 3.37, 6.25], "O59": [11.13, 8.57, 9.47], "O60": [6.77, 7.31, 1.73], "O61": [8.06, 9.31, 7.71], "O62": [3.36, 11.28, 6.01], "O63": [6.32, 3.8, 12.03], "O64": [1.75, 2.03, 4.67], "O65": [10.68, 6.77, 1.2], "O66": [4.11, 1.57, 6.24], "O67": [8.5, 3.43, 0.53], "O68": [10.13, 4.22, 3.13], "O69": [8.18, 4.81, 8.68], "O70": [12.67, 11.51, 9.62], "O71": [6.72, 9.39, 4.86], "O72": [3.74, 2.07, 0.28], "O73": [3.93, 10.87, 11.56], "O74": [0.88, 9.51, 6.49], "O75": [3.46, 4.86, 11.63], "O76": [0.66, 9.4, 2.09], "O77": [10.22, 12.44, 6.68], "O78": [3.91, 8.33, 4.59], "O79": [7.13, 3.88, 3.13], "O80": [4.99, 10.53, 8.24], "O81": [4.28, 4.15, 2.76], "O82": [9.38, 6.87, 3.82], "O83": [7.45, 9.13, 10.51], "O84": [1.0, 11.84, 3.81], "O85": [10.2, 6.61, 6.96], "O86": [9.74, 0.25, 0.97], "O87": [6.65, 10.83, 1.75], "O88": [8.63, 6.46, 11.32], "O89": [9.62, 11.54, 9.63], "O90": [4.85, 8.98, 0.29], "O91": [0.86, 3.81, 0.19], "O92": [3.5, 4.12, 8.79], "O93": [6.42, 6.92, 7.04], "O94": [0.72, 11.12, -0.45], "O95": [9.54, 11.03, 2.99], "O96": [9.22, 2.01, 9.71], "O97": [11.63, 1.48, 11.48], "O98": [3.16, 1.04, 9.76], "O99": [0.98, 5.73, 9.03], "O100": [10.74, 4.51, 10.67], "O101": [6.94, -0.33, 7.74], "O102": [5.66, 6.17, 9.94], "O103": [4.16, 4.63, 5.79], "O104": [12.28, 2.61, 8.56], "Mo105": [8.41, 4.09, 10.87]}}, "gap_in_hse06_ev": 4.62, "gap_in_r2scan_ev": 3.64, "levels": [{"charges": "+3/+2", "above_valence_edge_in_hse06_ev": 2.28, "below_conduction_edge_in_hse06_ev": 2.34, "above_valence_edge_in_r2scan_ev": 1.78}, {"charges": "+2/+1", "above_valence_edge_in_hse06_ev": 2.74, "below_conduction_edge_in_hse06_ev": 1.89, "above_valence_edge_in_r2scan_ev": 2.14}, {"charges": "+1/0", "above_valence_edge_in_hse06_ev": 3.22, "below_conduction_edge_in_hse06_ev": 1.4, "above_valence_edge_in_r2scan_ev": 2.57}, {"charges": "0/−1", "above_valence_edge_in_hse06_ev": 4.31, "below_conduction_edge_in_hse06_ev": 0.31, "above_valence_edge_in_r2scan_ev": 3.62}], "vertical_levels": [{"from_charge": "+3", "to_charge": "+2", "above_valence_edge_in_hse06_ev": 3.4, "below_conduction_edge_in_hse06_ev": 1.23}, {"from_charge": "+2", "to_charge": "+3", "above_valence_edge_in_hse06_ev": 1.14, "below_conduction_edge_in_hse06_ev": 3.49}, {"from_charge": "+2", "to_charge": "+1", "above_valence_edge_in_hse06_ev": 3.86, "below_conduction_edge_in_hse06_ev": 0.76}, {"from_charge": "+1", "to_charge": "+2", "above_valence_edge_in_hse06_ev": 1.59, "below_conduction_edge_in_hse06_ev": 3.04}, {"from_charge": "+1", "to_charge": "0", "above_valence_edge_in_hse06_ev": 4.4, "below_conduction_edge_in_hse06_ev": 0.22}, {"from_charge": "0", "to_charge": "+1", "above_valence_edge_in_hse06_ev": 2.02, "below_conduction_edge_in_hse06_ev": 2.61}, {"from_charge": "−1", "to_charge": "0", "above_valence_edge_in_hse06_ev": 2.32, "below_conduction_edge_in_hse06_ev": 2.31}], "u_by_charge_in_hse06_ev": {"+2": 0.46, "+1": 0.48, "0": 1.09}, "gained_by_the_glass_itself_in_hse06_ev": 0.02, "gained_by_the_glass_itself_in_r2scan_ev": 0.03, "states_in_hse06": [{"charge": "+3", "unpaired_electrons": 0, "lowest_of_the_charges_tried_at_fermi_levels": "below 2.28 eV", "formation_energy_in_r2scan_ev": -1.66, "correction_included_in_hse06_ev": 0.37, "bonds_of_the_added_Mo": "O at 1.86, O at 1.88, O at 1.90, O at 1.92, O at 1.97, O at 2.04 Å", "unpaired_electrons_tried_in_either_method": [0], "starts": {"HSE06": 2, "r²SCAN": 9}, "largest_force_ev_per_angstrom": 0.014, "relaxed_positions_of_atoms_that_moved_over_0.15_angstrom": {"La1": [5.13, 6.75, -0.03], "La4": [10.31, 8.93, 2.69], "La5": [2.2, 3.24, 6.73], "La7": [8.86, 5.91, 1.7], "La8": [11.04, 0.91, 5.75], "La10": [7.39, 9.38, 0.27], "La12": [5.57, 4.66, 7.6], "La13": [5.4, 11.66, 13.3], "La15": [6.0, 3.12, 1.15], "La19": [2.82, 0.0, 4.75], "La21": [5.21, 2.77, 4.6], "La23": [2.55, 2.86, 1.99], "La26": [8.25, 12.82, 2.16], "La27": [4.5, 2.87, 10.55], "La29": [11.34, 6.97, 11.3], "La32": [7.03, 10.74, 9.13], "La33": [8.72, 3.11, 4.6], "La34": [11.49, 5.57, 4.56], "La37": [1.52, 6.16, 0.77], "La39": [7.82, 1.77, 7.73], "O43": [10.27, 1.47, 3.58], "O44": [8.07, 0.79, 5.3], "O45": [3.46, 7.16, 1.77], "O46": [4.05, 1.25, 3.1], "O50": [0.51, 4.84, 6.18], "O54": [5.78, 2.33, 8.68], "O55": [9.81, 2.86, 6.68], "O59": [11.28, 8.67, 9.59], "O60": [6.98, 7.47, 1.68], "O62": [3.22, 11.22, 6.04], "O63": [6.71, 3.79, 11.47], "O64": [1.34, 1.81, 5.13], "O65": [10.85, 6.8, 1.12], "O67": [8.39, 3.87, 0.22], "O68": [10.02, 4.3, 3.0], "O69": [8.08, 4.68, 9.14], "O72": [3.94, 2.26, 0.24], "O73": [4.01, 10.94, 11.7], "O75": [3.7, 4.91, 11.66], "O77": [10.25, 12.26, 6.91], "O79": [7.1, 2.53, 3.09], "O81": [4.55, 4.15, 2.7], "O82": [9.55, 6.92, 3.79], "O83": [7.69, 9.02, 10.5], "O84": [0.84, 11.71, 3.79], "O85": [9.92, 6.67, 7.34], "O87": [6.65, 11.01, 1.85], "O88": [8.37, 5.91, 11.49], "O89": [9.63, 11.68, 9.73], "O96": [8.86, 2.42, 9.99], "O97": [11.47, 1.58, 11.49], "O99": [0.81, 5.65, 9.14], "O100": [10.37, 4.51, 10.74], "O101": [6.86, -0.36, 7.87], "O102": [5.59, 6.37, 9.88], "O103": [4.04, 4.55, 5.74], "O104": [12.18, 2.67, 8.75]}}, {"charge": "+2", "unpaired_electrons": 1, "carriers": "on or beside the defect", "lowest_of_the_charges_tried_at_fermi_levels": "above 2.28 eV and below 2.74 eV", "formation_energy_in_r2scan_ev": 0.12, "correction_included_in_hse06_ev": 0.12, "bonds_of_the_added_Mo": "O at 1.88, O at 1.90, O at 1.92, O at 2.05, O at 2.07, O at 2.27 Å", "atoms_with_most_spin": [{"atom": "Mo105", "spin": 0.77}], "unpaired_electrons_tried_in_either_method": [1], "starts": {"HSE06": 3, "r²SCAN": 10}, "largest_force_ev_per_angstrom": 0.011, "relaxed_positions_of_atoms_that_moved_over_0.15_angstrom": {"La1": [5.11, 6.72, 0.02], "La4": [10.32, 8.94, 2.68], "La5": [2.23, 3.22, 6.75], "La7": [8.83, 5.9, 1.67], "La8": [11.04, 0.9, 5.72], "La10": [7.39, 9.3, 0.25], "La12": [5.6, 4.69, 7.6], "La13": [5.4, 11.66, 13.28], "La14": [9.01, 0.9, 11.79], "La15": [6.03, 3.14, 1.18], "La19": [2.83, 0.0, 4.74], "La21": [5.21, 2.77, 4.61], "La23": [2.55, 2.88, 1.96], "La26": [8.25, 12.81, 2.13], "La27": [4.54, 2.88, 10.55], "La33": [8.72, 3.11, 4.59], "La37": [1.49, 6.19, 0.79], "O43": [10.27, 1.48, 3.54], "O44": [8.11, 0.79, 5.29], "O45": [3.45, 7.16, 1.8], "O46": [4.05, 1.25, 3.09], "O54": [5.81, 2.35, 8.68], "O55": [9.86, 2.86, 6.64], "O58": [6.92, 3.49, 6.14], "O60": [6.89, 7.42, 1.72], "O63": [6.82, 3.8, 11.48], "O64": [1.34, 1.77, 5.16], "O65": [10.84, 6.83, 1.11], "O67": [8.47, 3.81, 0.4], "O68": [10.03, 4.34, 3.05], "O69": [8.2, 4.77, 9.07], "O72": [3.97, 2.31, 0.23], "O73": [3.97, 10.97, 11.7], "O75": [3.68, 4.9, 11.68], "O77": [10.25, 12.28, 6.88], "O79": [7.09, 2.49, 3.11], "O81": [4.55, 4.16, 2.72], "O82": [9.53, 6.97, 3.77], "O83": [7.65, 9.07, 10.52], "O84": [0.85, 11.71, 3.75], "O87": [6.66, 10.99, 1.81], "O88": [8.46, 6.09, 11.48], "O89": [9.59, 11.69, 9.72], "O96": [8.97, 2.36, 9.89], "O99": [0.8, 5.66, 9.14], "O100": [10.42, 4.48, 10.79], "O102": [5.58, 6.32, 9.9], "O104": [12.2, 2.69, 8.76], "Mo105": [8.56, 4.15, 10.85]}}, {"charge": "+1", "unpaired_electrons": 2, "carriers": "on or beside the defect", "lowest_of_the_charges_tried_at_fermi_levels": "above 2.74 eV and below 3.22 eV", "formation_energy_in_r2scan_ev": 2.26, "correction_included_in_hse06_ev": 0.0, "bonds_of_the_added_Mo": "O at 1.93, O at 1.97, O at 2.05, O at 2.15, O at 2.23, O at 2.23 Å", "atoms_with_most_spin": [{"atom": "Mo105", "spin": 1.57}], "unpaired_electrons_tried_in_either_method": [0, 2], "starts": {"HSE06": 2, "r²SCAN": 14}, "largest_force_ev_per_angstrom": 0.03, "relaxed_positions_of_atoms_that_moved_over_0.15_angstrom": {"La1": [5.13, 6.68, -0.01], "La4": [10.32, 8.93, 2.68], "La5": [2.25, 3.23, 6.75], "La7": [8.82, 5.9, 1.66], "La8": [11.07, 0.92, 5.71], "La10": [7.4, 9.24, 0.23], "La12": [5.62, 4.68, 7.61], "La13": [5.41, 11.63, 13.27], "La14": [8.98, 0.92, 11.76], "La15": [5.99, 3.12, 1.16], "La19": [2.84, -0.01, 4.73], "La21": [5.22, 2.77, 4.6], "La23": [2.52, 2.86, 1.99], "La26": [8.24, 12.79, 2.11], "La27": [4.55, 2.88, 10.56], "La33": [8.72, 3.1, 4.58], "La37": [1.49, 6.18, 0.8], "O43": [10.28, 1.47, 3.54], "O44": [8.1, 0.78, 5.27], "O45": [3.44, 7.14, 1.8], "O46": [4.07, 1.23, 3.08], "O54": [5.82, 2.34, 8.67], "O55": [9.88, 2.87, 6.62], "O58": [6.93, 3.49, 6.12], "O63": [6.68, 3.77, 11.59], "O64": [1.37, 1.79, 5.12], "O65": [10.83, 6.84, 1.12], "O67": [8.5, 3.81, 0.39], "O68": [10.03, 4.34, 3.05], "O69": [8.18, 4.74, 9.08], "O72": [3.91, 2.29, 0.24], "O73": [3.97, 10.96, 11.7], "O75": [3.65, 4.9, 11.67], "O77": [10.26, 12.29, 6.86], "O79": [7.1, 2.48, 3.1], "O81": [4.53, 4.15, 2.73], "O82": [9.52, 6.97, 3.78], "O83": [7.63, 9.08, 10.52], "O84": [0.86, 11.71, 3.74], "O88": [8.41, 6.19, 11.52], "O89": [9.57, 11.68, 9.72], "O96": [9.07, 2.24, 9.81], "O99": [0.85, 5.71, 9.12], "O100": [10.49, 4.54, 10.75], "O102": [5.58, 6.33, 9.9], "O104": [12.23, 2.7, 8.76], "Mo105": [8.56, 4.14, 10.87]}}, {"charge": "0", "unpaired_electrons": 3, "carriers": "on or beside the defect", "lowest_of_the_charges_tried_at_fermi_levels": "above 3.22 eV and below 4.31 eV", "formation_energy_in_r2scan_ev": 4.82, "bonds_of_the_added_Mo": "O at 2.09, O at 2.12, O at 2.19, O at 2.21, O at 2.23, O at 2.26 Å", "atoms_with_most_spin": [{"atom": "Mo105", "spin": 2.38}, {"atom": "O69", "spin": 0.1, "from_the_added_atom_angstrom": 2.1, "bonds": "Mo at 2.12, La at 2.38, La at 2.44, La at 2.79 Å"}], "other_minima": [{"uncorrected_energy_over_this_in_hse06_ev": 0.83, "unpaired_electrons": 3}], "unpaired_electrons_tried_in_either_method": [1, 3], "starts": {"HSE06": 3, "r²SCAN": 16}, "largest_force_ev_per_angstrom": 0.007, "relaxed_positions_of_atoms_that_moved_over_0.15_angstrom": {"La1": [5.12, 6.64, -0.02], "La7": [8.8, 5.89, 1.65], "La8": [11.1, 0.96, 5.72], "La13": [5.4, 11.6, 13.27], "La14": [8.97, 0.93, 11.77], "La15": [5.94, 3.09, 1.16], "La19": [2.86, 0.0, 4.73], "La21": [5.21, 2.78, 4.61], "La22": [7.65, 7.07, 9.3], "La23": [2.49, 2.84, 2.03], "La26": [8.23, 12.79, 2.11], "La27": [4.53, 2.88, 10.57], "La29": [11.26, 6.94, 11.28], "La31": [0.92, 3.47, 10.34], "La33": [8.71, 3.09, 4.58], "La37": [1.47, 6.17, 0.8], "O43": [10.28, 1.47, 3.56], "O44": [8.08, 0.77, 5.26], "O45": [3.42, 7.13, 1.8], "O46": [4.08, 1.21, 3.08], "O54": [5.83, 2.32, 8.69], "O55": [9.88, 2.87, 6.61], "O58": [6.93, 3.48, 6.12], "O63": [6.53, 3.77, 11.66], "O64": [1.41, 1.84, 5.06], "O65": [10.82, 6.85, 1.13], "O67": [8.5, 3.78, 0.43], "O68": [10.02, 4.34, 3.06], "O69": [8.15, 4.78, 8.94], "O72": [3.83, 2.25, 0.25], "O73": [3.96, 10.94, 11.69], "O75": [3.61, 4.9, 11.65], "O77": [10.28, 12.31, 6.85], "O79": [7.09, 2.47, 3.1], "O81": [4.49, 4.14, 2.73], "O82": [9.5, 6.98, 3.78], "O83": [7.66, 9.08, 10.53], "O84": [0.86, 11.73, 3.75], "O88": [8.42, 6.21, 11.56], "O89": [9.57, 11.67, 9.72], "O96": [9.09, 2.22, 9.81], "O98": [3.28, 0.96, 9.79], "O100": [10.59, 4.61, 10.66], "O102": [5.58, 6.35, 9.92], "O104": [12.25, 2.69, 8.75], "Mo105": [8.57, 4.12, 10.92]}}, {"charge": "−1", "unpaired_electrons": 4, "carriers": "on or beside the defect", "lowest_of_the_charges_tried_at_fermi_levels": "above 4.31 eV", "formation_energy_in_r2scan_ev": 8.44, "correction_included_in_hse06_ev": 0.11, "bonds_of_the_added_Mo": "O at 2.14, O at 2.15, O at 2.18, O at 2.18, O at 2.61 Å", "atoms_with_most_spin": [{"atom": "Mo105", "spin": 3.1}, {"atom": "O63", "spin": 0.14, "from_the_added_atom_angstrom": 2.2, "bonds": "Mo at 2.15, La at 2.33, La at 2.44, La at 2.46 Å"}, {"atom": "O67", "spin": 0.11, "from_the_added_atom_angstrom": 2.2, "bonds": "Mo at 2.18, La at 2.48, La at 2.54, La at 2.61, La at 2.79 Å"}, {"atom": "O88", "spin": 0.11, "from_the_added_atom_angstrom": 2.6, "bonds": "La at 2.40, La at 2.40, La at 2.42, Mo at 2.61, La at 3.11 Å"}], "other_minima": [{"uncorrected_energy_over_this_in_hse06_ev": -0.4, "unpaired_electrons": 2, "carriers": "some trapped elsewhere in the film"}, {"uncorrected_energy_over_this_in_hse06_ev": -0.23, "unpaired_electrons": 4, "carriers": "some trapped elsewhere in the film"}, {"uncorrected_energy_over_this_in_hse06_ev": 0.66, "unpaired_electrons": 0}], "unpaired_electrons_tried_in_either_method": [0, 2, 4], "starts": {"HSE06": 4, "r²SCAN": 19}, "largest_force_ev_per_angstrom": 0.02, "relaxed_positions_of_atoms_that_moved_over_0.15_angstrom": {"La4": [10.31, 8.91, 2.71], "La5": [2.25, 3.27, 6.76], "La7": [8.81, 5.88, 1.69], "La8": [11.05, 0.94, 5.67], "La10": [7.42, 9.25, 0.2], "La11": [10.36, 4.37, 8.27], "La13": [5.43, 11.59, 13.27], "La14": [9.05, 0.94, 11.6], "La15": [5.97, 3.04, 1.13], "La19": [2.83, 0.01, 4.72], "La21": [5.17, 2.79, 4.58], "La22": [7.65, 7.12, 9.33], "La23": [2.49, 2.86, 1.97], "La26": [8.26, 12.79, 2.03], "La27": [4.52, 2.87, 10.56], "La31": [0.86, 3.46, 10.36], "La33": [8.68, 3.09, 4.53], "La39": [7.92, 1.69, 7.66], "O43": [10.26, 1.45, 3.49], "O44": [8.19, 0.78, 5.28], "O46": [4.05, 1.22, 3.05], "O52": [2.02, 7.28, 11.55], "O54": [5.87, 2.23, 8.72], "O58": [6.91, 3.47, 6.08], "O62": [3.2, 11.23, 6.01], "O63": [6.42, 3.87, 11.77], "O64": [1.37, 1.82, 5.1], "O65": [10.79, 6.88, 1.15], "O67": [8.41, 3.73, 0.5], "O68": [10.04, 4.32, 3.04], "O69": [8.07, 4.73, 9.02], "O72": [3.82, 2.21, 0.2], "O73": [4.01, 10.94, 11.69], "O77": [10.32, 12.21, 6.76], "O79": [7.05, 2.38, 3.1], "O81": [4.5, 4.15, 2.7], "O84": [0.85, 11.73, 3.73], "O85": [10.08, 6.58, 7.15], "O87": [6.67, 11.0, 1.93], "O88": [8.71, 6.68, 11.44], "O96": [9.37, 1.83, 9.42], "O99": [0.88, 5.74, 9.17], "O100": [10.52, 4.51, 10.75], "O102": [5.56, 6.41, 10.03], "O104": [12.28, 2.71, 8.76], "Mo105": [8.44, 4.11, 11.08]}}]}